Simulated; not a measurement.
{"material": "amorphous SiO₂/largely crystalline HfO₂ with an oxide layer of 75% Ba and 25% Ge", "family": "dipole layers between amorphous silica and largely crystalline hafnia", "design": {"dopant": "Ba", "codopant": "Ge", "share": 25}, "added_cations_1e14_per_cm2": {"Ba": 5.44, "Ge": 1.81}, "method": "Learned potentials made this structure. NEP89 quenched the two films, and PET-MAD relaxed them, and then, with every mass set to 25 u, melted the middle of the stack at 5000 K, held it at 3200 K for 4.5 ps, cooled it to 1400 K in 9 ps and then to 100 K, and relaxed it. r²SCAN at 500 eV (PAW, Γ point, dipole correction) then relaxed it for up to 12 steps, towards 0.12 eV/Å. Atoms tagged 0 stayed where the potentials put them, and those tagged 2 moved as one body. The undoped stacks' and crystalline oxides' values were calculated beforehand in the DFT code, with the same PAW files. A threshold shift is the vacuum step of a blank, which is the same stack with a layer of HfO₂, less this stack's.", "check_against_measurements": "This method missed its check: for six elements, differences between mean shifts were 0.32 V off, where 0.25 was allowed and predicting no change gives 0.44. That supports a large change's direction, and not its size. The other quantities are unchecked. No measured shift was compared for Ba. No measured shift was compared for Ge.", "limits": "There is no silicon channel, gate metal or fixed charge, and the layer was put at the interface by hand. The potentials have no explicit long-range electrostatics. PET-MAD's energies favour large dipoles more than r²SCAN's do, so it probably exaggerates differences between layers. The slab's free faces can set its gap. The melt's height is fixed by an assumed volume for each oxide, which the added thickness mostly repeats.", "note": "This is one small glass. Its step scatters from glass to glass by 0.6 to 1.2 V, depending on the layer, so only the mean of many is a prediction. A state's shares are as the DFT code divides it among the atoms, and another division would give other shares.", "zero_of_the_shifts": "The blank only adds HfO₂ to HfO₂, which should shift nothing, yet its vacuum step lies 0.26 ± 0.05 V from that of the stack with no layer, for an unknown cause. So the zero of these shifts is unsure by about that much, and those from the blank were mostly more negative than the measured ones.", "threshold_shift_of_all_cells_V": {"mean": -1.152, "standard_error": 0.093, "cells": 126, "mean_from_the_stack_with_no_layer": -0.889}, "r2SCAN": {"vacuum_step_hafnia_less_silica_eV": 0.58, "slab_gap_eV": 3.491, "highest_filled_state_shares": {"O": 0.95, "Si": 0.0, "Hf": 0.05, "Ba": 0.0, "Ge": 0.0}, "lowest_empty_state_shares": {"O": 0.71, "Si": 0.18, "Hf": 0.01, "Ba": 0.08, "Ge": 0.02}, "threshold_shift_V": -1.87, "largest_force_left_eV_per_angstrom": 0.682, "dopants": {"Ba": {"effective_coordination_number": 4.81, "oxygen_bond_angstrom": 2.646, "share_of_its_oxygens_on_Si": 0.21, "share_of_its_oxygens_on_Hf": 0.63}, "Ge": {"effective_coordination_number": 3.94, "oxygen_bond_angstrom": 1.753, "share_of_its_oxygens_on_Si": 0.25, "share_of_its_oxygens_on_Hf": 0.38}}, "Si_O_Si_bridges": 46, "oxygens_on_one_Si": 4, "O_O_bonds": 0}, "structure_from_the_learned_potentials": {"cell_angstrom": [10.5, 10.5, 30.0], "elements": "O Si O Si O O O Si Si Si Si O O O O O O O Si O O O O O O O O Si Si O O O Si Si Si Si O O O O O Si O Si Si O O Si O O O Si Si Si O O Si O O O O O O O O O O Si Si O O Si O O O Hf Hf O O O O Hf Hf O O Hf O O O Hf Hf O Hf O O O O O O Hf Hf Hf O Hf Hf O O O O O O O O O Hf Hf Hf O O O O Hf Hf O O O Hf O O Hf O Hf Hf O Hf O O O O Hf O O O O O O Ba O Ba O Ba O O O Ge O Ba Ge Ba Ba O O", "tags": "000111001000100001110011001000101100001100001110000111111100111110111110122111221122221221111121112222111211111111122221222222111121212122122222111111111111111111", "positions_angstrom": [[5.39, 8.342, 6.013], [2.246, 3.444, 6.097], [2.34, 6.485, 8.081], [2.427, 8.748, 11.839], [9.081, 5.082, 10.927], [6.376, 9.3, 12.942], [1.194, 2.421, 5.379], [0.856, 8.887, 6.595], [7.712, 4.438, 10.285], [4.861, 2.137, 6.711], [2.404, 6.354, 6.452], [0.125, 1.775, 7.704], [9.228, 10.28, 10.716], [1.341, 10.381, 6.158], [5.27, 7.155, 8.329], [6.27, 3.005, 6.723], [5.158, 4.375, 8.572], [3.065, 3.815, 9.998], [1.514, 1.292, 11.49], [5.548, 6.81, 12.817], [3.773, 2.955, 5.804], [7.704, 4.504, 8.607], [8.364, 0.514, 13.326], [3.977, 4.742, 12.273], [3.962, 6.274, 6.083], [1.108, 8.76, 8.193], [2.41, 8.012, 10.386], [6.443, 4.4, 7.576], [5.823, 9.786, 6.627], [7.312, 9.922, 6.038], [6.89, 0.509, 10.149], [1.628, 7.661, 5.857], [5.588, 5.199, 12.462], [6.512, 1.804, 11.023], [0.986, 2.712, 8.684], [5.941, 8.342, 9.184], [6.418, 5.698, 6.584], [5.719, 9.681, 8.255], [2.203, 10.337, 11.58], [1.508, 7.985, 12.925], [4.353, 1.982, 8.263], [0.433, 1.247, 6.201], [5.031, 0.62, 6.153], [8.786, 10.09, 6.59], [9.476, 10.379, 12.303], [5.255, 8.361, 10.636], [3.828, 8.758, 12.677], [1.553, 7.498, 9.094], [9.752, 8.802, 6.328], [9.444, 0.815, 5.739], [1.853, 4.984, 5.762], [2.702, 4.015, 11.571], [0.126, 5.138, 10.377], [5.316, 8.3, 12.245], [0.151, 1.037, 12.388], [2.335, 2.532, 12.195], [6.724, 0.279, 13.559], [5.179, 2.558, 10.573], [0.121, 3.906, 9.332], [8.699, 10.322, 8.206], [7.534, 8.458, 9.548], [6.428, 5.131, 11.019], [6.321, 4.478, 13.673], [0.339, 6.6, 9.72], [1.349, 1.704, 9.934], [2.088, 3.343, 7.696], [1.28, 4.856, 11.525], [8.079, 10.007, 9.634], [4.391, 3.19, 9.327], [7.739, 2.888, 10.872], [6.155, 1.424, 12.552], [5.295, 6.881, 6.727], [8.806, 0.609, 20.915], [7.784, 0.592, 24.617], [7.456, 9.342, 22.803], [4.728, 5.877, 20.448], [7.337, 0.601, 19.529], [0.82, 7.641, 20.938], [10.225, 0.597, 24.566], [4.927, 9.348, 22.607], [7.598, 7.683, 17.045], [2.14, 4.177, 19.256], [1.094, 4.092, 23.092], [2.533, 4.091, 24.618], [4.974, 7.597, 24.565], [8.93, 5.842, 24.192], [6.044, 0.586, 21.044], [7.784, 4.092, 24.621], [2.207, 2.342, 22.804], [9.866, 2.367, 20.504], [7.368, 7.664, 19.047], [3.572, 4.112, 20.762], [7.317, 4.103, 19.058], [3.327, 9.405, 18.788], [2.534, 0.591, 24.618], [8.413, 2.278, 18.966], [6.043, 6.02, 18.894], [0.852, 0.622, 20.894], [7.456, 2.344, 22.805], [3.678, 5.842, 24.193], [3.679, 9.341, 24.192], [6.344, 4.094, 23.093], [8.81, 4.091, 20.695], [9.88, 5.845, 20.491], [9.988, 9.353, 20.47], [2.206, 9.342, 22.804], [0.793, 5.855, 19.073], [3.573, 7.606, 20.62], [8.82, 7.628, 20.516], [0.849, 4.006, 20.897], [1.682, 3.915, 17.122], [6.089, 4.078, 20.782], [8.606, 9.597, 18.867], [3.219, 2.376, 18.936], [4.615, 2.348, 20.507], [1.093, 0.592, 23.093], [8.93, 2.343, 24.194], [10.225, 4.098, 24.562], [10.179, 2.349, 22.608], [6.088, 7.616, 20.933], [7.785, 7.592, 24.618], [1.094, 7.592, 23.09], [8.929, 9.342, 24.193], [2.534, 7.591, 24.616], [10.178, 9.351, 22.606], [10.177, 5.851, 22.607], [4.691, 9.311, 20.455], [0.808, 9.357, 18.944], [5.896, 2.067, 18.948], [2.116, 7.606, 19.119], [2.206, 5.841, 22.804], [2.11, 0.537, 19.222], [6.343, 7.592, 23.092], [3.553, 0.566, 20.697], [6.343, 0.592, 23.092], [2.015, 7.407, 17.145], [7.456, 5.841, 22.806], [10.225, 7.597, 24.563], [6.106, 9.42, 18.998], [3.679, 2.341, 24.194], [4.929, 2.348, 22.61], [4.974, 4.096, 24.565], [4.975, 0.594, 24.564], [4.927, 5.851, 22.608], [9.536, 8.831, 12.714], [0.034, 8.507, 15.264], [5.88, 6.087, 16.217], [3.34, 5.771, 18.899], [8.852, 3.618, 13.854], [8.59, 5.735, 18.813], [8.707, 9.961, 16.313], [6.361, 0.486, 15.082], [1.9, 0.942, 16.991], [9.902, 6.082, 13.932], [0.833, 2.376, 17.014], [0.598, 2.237, 18.836], [10.328, 6.106, 16.724], [10.427, 7.701, 13.723], [4.94, 2.248, 16.676], [2.463, 9.235, 15.785], [6.725, 3.992, 17.119], [10.007, 2.344, 15.915]]}, "structure_after_r2SCAN": {"cell_angstrom": [10.5, 10.5, 30.0], "elements": "O Si O Si O O O Si Si Si Si O O O O O O O Si O O O O O O O O Si Si O O O Si Si Si Si O O O O O Si O Si Si O O Si O O O Si Si Si O O Si O O O O O O O O O O Si Si O O Si O O O Hf Hf O O O O Hf Hf O O Hf O O O Hf Hf O Hf O O O O O O Hf Hf Hf O Hf Hf O O O O O O O O O Hf Hf Hf O O O O Hf Hf O O O Hf O O Hf O Hf Hf O Hf O O O O Hf O O O O O O Ba O Ba O Ba O O O Ge O Ba Ge Ba Ba O O", "tags": "000111001000100001110011001000101100001100001110000111111100111110111110122111221122221221111121112222111211111111122221222222111121212122122222111111111111111111", "positions_angstrom": [[5.39, 8.342, 6.013], [2.246, 3.444, 6.097], [2.34, 6.485, 8.081], [2.563, 8.795, 11.615], [9.092, 5.104, 10.907], [6.374, 9.309, 12.936], [1.194, 2.421, 5.379], [0.856, 8.887, 6.595], [7.74, 4.409, 10.297], [4.861, 2.137, 6.711], [2.404, 6.354, 6.452], [0.125, 1.775, 7.704], [9.388, 9.924, 10.706], [1.341, 10.381, 6.158], [5.27, 7.155, 8.329], [6.27, 3.005, 6.723], [5.158, 4.375, 8.572], [3.108, 3.816, 10.007], [1.676, 1.266, 11.428], [5.667, 6.796, 12.778], [3.773, 2.955, 5.804], [7.704, 4.504, 8.607], [8.371, 0.698, 12.968], [4.005, 4.757, 12.286], [3.962, 6.274, 6.083], [1.108, 8.76, 8.193], [2.626, 8.067, 10.166], [6.443, 4.4, 7.576], [5.823, 9.786, 6.627], [7.312, 9.922, 6.038], [7.048, 0.434, 10.229], [1.628, 7.661, 5.857], [5.625, 5.162, 12.51], [6.576, 1.774, 11.008], [0.986, 2.712, 8.684], [5.941, 8.342, 9.184], [6.418, 5.698, 6.584], [5.719, 9.681, 8.255], [2.54, 10.408, 11.416], [1.299, 8.102, 12.311], [4.353, 1.982, 8.263], [0.433, 1.247, 6.201], [5.031, 0.62, 6.153], [8.786, 10.09, 6.59], [9.569, 10.356, 12.26], [5.277, 8.422, 10.634], [3.812, 8.592, 12.685], [1.553, 7.498, 9.094], [9.752, 8.802, 6.328], [9.444, 0.815, 5.739], [1.853, 4.984, 5.762], [2.747, 4.015, 11.581], [0.146, 5.129, 10.404], [5.35, 8.274, 12.237], [0.338, 0.88, 12.289], [2.427, 2.513, 12.171], [6.818, 0.317, 13.438], [5.251, 2.51, 10.508], [0.121, 3.906, 9.332], [8.699, 10.322, 8.206], [7.544, 8.394, 9.494], [6.449, 5.057, 11.056], [6.301, 4.456, 13.754], [0.384, 6.607, 9.771], [1.405, 1.709, 9.897], [2.088, 3.343, 7.696], [1.31, 4.82, 11.524], [8.169, 9.902, 9.649], [4.417, 3.181, 9.331], [7.794, 2.845, 10.797], [6.059, 1.394, 12.495], [5.295, 6.881, 6.727], [10.088, 0.841, 20.375], [9.072, 0.839, 24.123], [8.744, 9.589, 22.31], [6.0, 6.083, 20.02], [8.611, 0.857, 19.014], [2.113, 7.892, 20.418], [11.512, 0.844, 24.072], [6.215, 9.595, 22.114], [8.308, 7.885, 16.633], [3.441, 4.408, 18.859], [2.381, 4.339, 22.598], [3.821, 4.338, 24.125], [6.262, 7.844, 24.072], [10.217, 6.089, 23.698], [7.331, 0.865, 20.536], [9.072, 4.339, 24.127], [3.494, 2.589, 22.311], [11.119, 2.637, 20.017], [8.604, 7.841, 18.637], [4.841, 4.35, 20.332], [8.573, 4.339, 18.536], [4.596, 9.665, 18.316], [3.822, 0.838, 24.125], [9.712, 2.521, 18.444], [7.342, 6.145, 18.524], [2.117, 0.878, 20.365], [8.744, 2.59, 22.311], [4.966, 6.088, 23.7], [4.967, 9.587, 23.698], [7.631, 4.34, 22.6], [10.066, 4.358, 20.157], [11.172, 6.094, 19.992], [11.257, 9.576, 19.952], [3.494, 9.589, 22.31], [2.126, 6.084, 18.59], [4.86, 7.838, 20.103], [10.105, 7.858, 20.078], [2.105, 4.277, 20.444], [3.243, 4.161, 16.652], [7.37, 4.281, 20.326], [9.854, 9.754, 18.356], [4.491, 2.602, 18.527], [5.941, 2.585, 20.032], [2.38, 0.839, 22.599], [10.218, 2.59, 23.7], [11.512, 4.344, 24.069], [11.466, 2.596, 22.114], [7.371, 7.866, 20.419], [9.072, 7.839, 24.124], [2.382, 7.839, 22.597], [10.217, 9.589, 23.699], [3.821, 7.838, 24.123], [11.466, 9.598, 22.113], [11.465, 6.098, 22.113], [5.967, 9.574, 19.968], [2.104, 9.581, 18.415], [7.183, 2.374, 18.429], [3.415, 7.854, 18.636], [3.494, 6.088, 22.31], [3.399, 0.78, 18.773], [7.631, 7.839, 22.599], [4.83, 0.801, 20.235], [7.631, 0.838, 22.598], [3.47, 7.583, 16.637], [8.744, 6.088, 22.312], [11.513, 7.844, 24.069], [7.37, 9.7, 18.524], [4.967, 2.588, 23.7], [6.216, 2.595, 22.116], [6.262, 4.343, 24.071], [6.262, 0.841, 24.071], [6.215, 6.098, 22.115], [9.489, 9.021, 13.192], [0.843, 8.536, 15.11], [6.246, 6.447, 16.218], [4.7, 5.968, 18.394], [9.114, 3.986, 14.356], [9.892, 6.028, 18.278], [9.174, 9.954, 15.857], [6.641, 0.535, 14.982], [3.105, 1.284, 16.541], [10.206, 6.208, 13.876], [2.144, 2.769, 16.576], [1.902, 2.675, 18.378], [11.774, 6.059, 16.223], [10.707, 7.813, 13.682], [5.773, 2.689, 16.188], [3.252, 9.55, 15.372], [7.985, 4.306, 16.566], [11.297, 3.136, 15.573]]}, "run_times": ["melt and quench of 2 cells with the learned potential PET-MAD, 64 runs (162 atoms): 2,371 to 5,927 s each on 4 vCPUs (AMD EPYC, Intel Xeon).", "r²SCAN relaxation, 126 runs (162 atoms): 121 to 983 s each on 16 vCPUs (AMD EPYC, Intel Xeon).", "HSE06 single point, 4 runs (162 atoms): 377 to 1,024 s each on 16 vCPUs (AMD EPYC, Intel Xeon).", "r²SCAN relaxation (162 atoms): 635 s on 16 vCPUs (AMD EPYC)."]}